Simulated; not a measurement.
{"formula": "RbSrBiBr6", "space_group": "P-31c", "property": "spin–orbit splittings at the band edges", "method": {"name": "r²SCAN with spin–orbit coupling", "program": "dft", "known_error": "In our tests on 11 semiconductors with no atom heavier than tellurium, r²SCAN's split-off energies were typically 5% under the measured ones (in Carrier and Wei, arXiv:cond-mat/0403409), while its gaps are usually too narrow, and its spin splittings have had only one test against measurement (Sakano et al., arXiv:1205.3005)."}, "notes": ["The bands, and so the gap, were made self-consistent with spin–orbit coupling, with no atom moved.", "The crystal has an inversion, which with time reversal keeps every level twofold, so no band's spins are split.", "Coordinates of k are in the reciprocal axes of the conventional cell.", "The remaining notes are on the crystal's structure and ground state.", "Without spin–orbit coupling, the gap in r²SCAN+rVV10 of a compound of Pb, Bi or Po can be far wider than the real one, as it is in PbTe and Bi₂Te₃.", "With spin–orbit coupling a gap in r²SCAN+rVV10 is usually too narrow, so it needn't be nearer the real one than the gap without."], "values": {"r²SCAN_gap_without_the_coupling_eV": 4.21, "r²SCAN_gap_with_the_coupling_eV": 3.03, "valence_top_at": "near k = (0.29, 0.17, 0.17)", "conduction_bottom_at": "near k = (0.67, −0.33, 0.33)", "valence_spin_splitting_meV": 0, "valence_spin_splitting_coefficient_α_eV_Å": 0, "conduction_spin_splitting_meV": 0, "conduction_spin_splitting_coefficient_α_eV_Å": 0}, "structure": {"cell": {"a": 7.692, "c": 13.911}, "sites": [["Rb", "2b", 0, 0, 0], ["Sr", "2c", "1/3", "2/3", 0.25], ["Bi", "2d", "2/3", "1/3", 0.25], ["Br", "12i", 0.0167, 0.38, 0.6294]], "relaxed_in": "r²SCAN+rVV10", "starting_structure": "a calculated one from the Alexandria database"}, "ground_state": {"method": "r²SCAN+rVV10", "program": "dft", "energy_above_hull_meV_per_atom": 38, "magnetic_order": "none"}, "notes_on_the_results": {"notes": ["Without the coupling, neither edge is a threefold level that lies clear of the other bands, so no split-off energy is given."]}, "run_times": {"this_property": ["r²SCAN single point, 2 runs (18 atoms): 19 s (75 k-points) and 32 s (18 k-points) on 4 vCPUs.", "r²SCAN single point with band energies, 2 runs (18 atoms, 18 k-points, bands at 30 k-points): 10 to 19 s each on 16 vCPUs (Intel Xeon).", "r²SCAN+SOC single point with band energies (18 atoms, 18 k-points, with a search for the band edges over many further k-points): 22 s on 16 vCPUs (Intel Xeon).", "Together these used 17 vCPU-minutes."]}}